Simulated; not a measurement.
{"film": "Ni2Al3", "face": "Ni₂Al₃(10-11)", "precursor": "Ni(dmap)2", "co_reactants": ["Al(C2H5)3"], "abbreviations": {"Hdmap": "1-dimethylamino-2-propanol, C5H13NO", "dmap": "1-dimethylamino-2-propoxide, C5H12NO"}, "about": "A calculated cycle of thermal atomic layer deposition (ALD), in growth on one face of the film itself, so it says nothing of nucleation on another material. Its values are calculated, and use a measurement only where they say so. The precursor and the process may never have been tried, and volatility wasn't calculated. * marks an adsorbed species, (g) a gas and (s) a solid. Formulas show which atoms are joined, and no multiple bonds.", "caveat": "In rev-vdW-DF2's tests of this slab with Cl, CO and an adatom, a finer k-mesh than the energies' moved an energy of adsorption by up to 0.01 eV (0.9%), a wider cell (where the site was the same) by 0.01 eV (0.9%), and more held layers by 0.04 eV (2.9%), where the percentages are of those energies' mean size.", "series": ["Thermal ALD on Ni₂Al₃(10-11) with Al(C2H5)3, in which the metal's precursor changes", "Thermal ALD on Ni₂Al₃(10-11) from Ni(dmap)2, in which the co-reactant changes", "Thermal ALD from Ni(dmap)2 and Al(C2H5)3, in which the film or its face changes"], "conditions": "Ni(dmap)2 at 10 Pa for 2 s, then Al(C2H5)3 at 100 Pa for 10 s, each followed by 5 s in vacuum. Single Al(C2H5)3 units are in equilibrium with larger molecules, which are taken to land as such units with no barrier.", "method": {"slab": "The slab was cut from the crystal at rev-vdW-DF2's lattice (a = 4.023, c = 4.895 Å), and is 8.5 Å thick, with its lowest 56% of atoms held and Al outermost. In rev-vdW-DF2 it had the lowest surface energy of 27 endings of 9 low-index faces that aren't polar, each in its smallest cell, at chemical potentials midway between those of the film's equilibria with its two neighbouring solids.", "dft": "Plane-wave PAW DFT in our DFT code. Each adsorbed fragment and each step was calculated alone on a slab about 11 to 14 Å wide. Learned potentials proposed poses and paths, and rev-vdW-DF2 gave the structures and the adsorbates' harmonic vibrations. r²SCAN+rVV10, optB88-vdW and RPBE are single points on those. optB88-vdW is close kin to rev-vdW-DF2, so their agreement shows little. RPBE has no dispersion, and can leave a molecule unbound on those structures, which acts as a false barrier to its landing, so its kinetics means little for bulky precursors.", "network": "The steps were listed by rule: the loss of each ligand, the scissions of small fragments, chosen transfers of H and of ligands, and the ways to volatile products. A step outside that list may be faster. A metal complex or silane that any of our cycles doses is taken only in the pose in which it lands, even where a step makes it on the face. Some have a form that is lower by 0.2 to about 2 eV, so such a step can be far too slow. A larger ligand breaks down only by the one or two routes that a rough search with the learned potential PET-MAD found easiest, and takes H in one order. That choice matters: for one Ru precursor, adding other cycles' carbon fragments cut the growth 7 to 600 times, and the precursor's own deposition thousands of times. The co-reactant by itself runs on all this cycle's steps, which depend on the precursor's ligands, so its own deposit, and whether growth counts as self-limited, can differ greatly between cycles on one face.", "rates": "Harmonic transition-state theory, on the adsorbates' own modes less a saddle's lowest, with those under 50 cm⁻¹ raised to that, and ideal gases with their full entropy. There's no tunnelling, and equivalent paths count once. Diffusion and a molecule's landing in its adsorbed state are assumed to have no barrier. An atom joins or leaves a solid, with no barrier, as a bare adatom. On a flat face a lone one usually lies well above the solid, so the last ligand may leave more easily at a real step or island. A metal atom can also do so with one of the face's O, as at a kink, and in a further run with one halogen. Either can give etching, which may or may not be real. Where DFT's layers of a compound film's own elements, or of Al or Zn, gather into islands, atoms also pass straight between those and the solids, which can speed etching as well as growth, though a step's values are a lone adatom's. Other atoms first have to leave theirs.", "simulation": "Our own mean-field rate equations, with 15 sites a nm² and nothing fitted to measurements, ran from the clean face for up to 100 cycles. Residues can go on building up for thousands, so even a growth that isn't marked as still changing may later fall, or stop. By-products never return, one with a metal, Si or B but no C or H leaves no faster than its vapour pressure in that functional allows (where it isn't also a reactant, and the calculated solids and 100 Pa of O2 can make it up; RPBE's is often many powers of ten above the others', and can give false etching), and the face keeps its structure. In a cycle, residues stay on top and block the face, and a solid that their chemical potentials favour is only noted. The precursor was also run by itself, on the steps that all its cycles on this face share, and once more with its metal's carbides, nitrides, oxides and phosphides free to grow and one atomic layer of the film within reach. Any carbon of its own can also become graphite, with no barrier, in a third such run, and in no other. In those three its own O, and its N except on a nitride, are crowded as its other fragments are. No other solid has a surface of its own, so the model can miss the growth of an oxide that ends a real window. The cycles ended sooner only where they repeated exactly, or were very slow to integrate. Any others are marked as still changing if their deposit varied by over 5% plus 0.005 atoms a nm² in the last 30, unless they swing. A swing's mean can depend on the time steps. The metal and each calculated compound of the film's two elements can grow, with no barrier to nucleation or to mixing, though a bare metal atom reaches a compound only through its pure solid, and one atomic layer of the earlier film can react in each cycle, or in the whole of a reactant's run by itself. Many windows rest on that depth. Bare foreign adatoms that are under 1e-20 a site name no solid, unless the face also holds islands of them, or bare carbon chains.", "crowding": "A fragment's binding weakens as in DFT's layers of it, or of one with the same two or more atoms other than H, and steeply beyond the densest, which a small cell can make too sharp for a large ligand. Any other, and NH3, is raised by the layer's spreading pressure times its van der Waals footprint, and if it's volatile by at most its binding. Any attraction in DFT's layers is left out, unless single atoms gather into islands. A gas with a calculated vapour pressure counts as volatile above 1e-4 Pa, a sharp switch that can itself start or stop the growth. Only this cycle's own layers lend their curves, so another cycle on this face may crowd the same fragment differently. A molecule that may lie on top of the layer takes almost no room, so one that evaporates slowly can pile up past a layer. A metal complex's saddle is raised as its reactants are, and any other by the mean of its two sides. There are no hydrogen bonds between unlike species, so NH3 and H2O are hindered too much. In 5678 of our rev-vdW-DF2 calculations of a fragment or a saddle in a layer of another, made after this rule was chosen, the mean rise was 0.52 eV, and 0.80 eV by this rule, whose mean error was 0.50 eV (77% of the rises' mean size). 40% of those layers were of O, CO, Cl or F, and 75% on pure metals. A full layer can jam, since a step's products need their whole size in it, which can give a false lack of growth. Growth can be very sensitive to those sizes: making one residue 7% smaller cut one cycle's a hundredfold, and giving fragments that differ only in H their own sizes, in place of one, moved some onsets by over 200 K, in several functionals alike. The model also assumes that H crowds only H, that bare metal atoms crowd only each other, that a co-reactant's own O, N, halogen, Si, B, Al or Zn species crowd only each other (but for O beside a halide or oxide precursor), and that all the rest crowd each other. In DFT's layers those groups do crowd each other. The assumption stands in for a real layer's defects and for reactions on top of it, so the groups' amounts can add up to more than a real face holds. One further run has a single group. Where a layer was calculated in two cells, and its lone fragment binds more strongly in the wider one than in the narrower, that gain is left out, as is any smaller repulsion."}, "checks_against_measurements": ["This model missed our pass mark against published processes (70% of each outcome right, and temperatures within 50 K, better than guessing their median and 75% in order). So did an earlier version, whose cases guided its changes. It ran at its own doses, on flat faces, and is fitted to no case, but wasn't built blind to any. Growth counted, self-limited or not, at any temperature that the paper tried, unless one foreign solid stayed favoured. The figures are rev-vdW-DF2's. Its new cases are too few for a pass. Of 6 processes that grew the metal, it grew it in 3, but all of those are just old cases with one more dose. In 6 that grew an oxide or a nitride, it grew no metal, but nothing else either. For 7 precursors, its temperatures of decomposition were a mean 219 K from the published ones (42% of the absolute temperature; +162 K with its sign), or 120 K (23%; +40 K) if their carbon can become graphite, against 85 K for guessing their median. Many of the published ones are only upper bounds, and one is disputed. On the old cases, which are no test of the changes, it grew the metal in 19 of the 24 that did (RPBE in 4, and rev-vdW-DF2 in 2 if every adsorbate crowds every other), and wrongly in 3 of the 11 that didn't. It was off by 78 K (16%; +58 K) in 18 lowest reported temperatures of growth, against 47 K for guessing, and by 267 K (50%; +255 K) in 8 of decomposition, or 126 K (24%; +37 K) with graphite, against 86 K. Temperatures outside 50 to 650 °C count as those ends, and without graphite 9 of the 15 precursors didn't decompose below 650 °C. Most of the processes that grew the metal burn the ligands of Ru, Rh or Ir, and none confirms the model's growth from a chloride, or of a silicide or an aluminide.", "The model also missed our pass mark on published processes for Co, Cu, Ni, Pt, W and four nitrides, with no silicide or aluminide among them. They were listed beforehand, but the model was then changed after runs on closely related cycles, and a few weren't calculated. In rev-vdW-DF2 it grew the metal in 13 of 15 that did (7 if every adsorbate crowds every other, and 4 in RPBE), though two of those were only a Cu precursor's own decomposition. The count stayed at 13 until more of nitrogen's steps were added, which made it 14, but that came after these results had been seen, so the gain is no test. It grew the metal in just 2 of 12 more that had been set aside as poorer tests. It grew a conducting nitride in 2 of 10 that did, and only from 450 °C. Of 28 that gave an oxide, another nitride or nothing, it wrongly grew the conductor in 11 (4 with that crowding), and nothing in 14. With O₂ or O₃ as the only co-reactant, all 12 processes of Co, Cu, Ni and W really gave oxides, but it gave the metal in 7. It was off by a mean 122 K (23% of the absolute temperature; +89 K with its sign) in 11 lowest reported temperatures of growth, most of all on the nitrides, against 79 K for guessing their median. In 11 temperatures of decomposition, many only bounds and none on Cu or Ni, it was off by 264 K (51%; +264 K), or 135 K (26%; +84 K) with graphite, against 66 K. Those figures count as 650 °C the 2 that didn't grow below that, and the 7 that didn't decompose (1 with graphite).", "Every one was too far uphill in every method, so the methods' spread doesn't show this error. VASP repeated three of them in all but RPBE, and was a further 0.05 to 0.36 eV uphill (2% to 13% of the error). In rev-vdW-DF2, 93 differences between them of over 0.3 eV (5.1 on average) were 15% off, and 95% had the right sign. So rev-vdW-DF2 missed our pass mark (0.5 eV and 15%). For 3 that burn two precursors' ligands, the mean absolute error was 5.53 eV (8.9% of the mean size) in rev-vdW-DF2, 4.46 (7.1%) in r²SCAN+rVV10, 5.67 (9.1%) in optB88-vdW and 4.88 (7.8%) in RPBE. So rev-vdW-DF2 missed our pass mark (the same).", "Against 15 barriers of small molecules on Ru, Rh, Ir and NiAl, derived from measurements (three are those of functionals that match molecular beams, one of them RPBE), the mean absolute error was 0.41 eV (46% of the mean size) in rev-vdW-DF2, 0.50 (55%) in r²SCAN+rVV10, 0.35 (39%) in optB88-vdW and 0.16 (18%) in RPBE. On average rev-vdW-DF2 put the 7 from the gas 0.56 eV (77%) too low, the 5 splittings on the surface 0.29 eV (31%) too low and the 3 recombinations 0.28 eV (22%) too high. In rev-vdW-DF2, 29 differences between them of over 0.2 eV (0.87 on average) were 58% off, and 86% had the right sign. So rev-vdW-DF2 missed our pass mark (0.2 eV and 25%, with differences under 50% off and 85% right in sign). RPBE met it. Trends between faces are barely tested. No measured case had a halogen, a precursor or a large ligand, or was on Mo or a silicide.", "Against 9 binding energies of H, O and small molecules on Ru, Rh and Ir, derived from measurements, the mean absolute error was 0.33 eV (29% of the mean size) in rev-vdW-DF2, 0.49 (43%) in r²SCAN+rVV10, 0.33 (29%) in optB88-vdW and 0.29 (25%) in RPBE. In rev-vdW-DF2, all of them were too strong. RPBE's error is mostly that of NH₃ and two alkanes, which it binds too weakly or not at all. In rev-vdW-DF2, 7 differences between them of over 0.2 eV (0.61 on average) were 25% off, and 100% had the right sign. So rev-vdW-DF2 missed our pass mark (0.2 eV and 25%, with differences under 50% off and 85% right in sign). Trends between faces are barely tested. No measured case had a halogen, a precursor or a large ligand, or was on Mo or a compound."], "this_network": {"fragments": 83, "steps": {"with a saddle": 128, "with no saddle on their lowest proposed path": 2, "dropped, since a fragment of theirs falls apart by itself": 1}, "layers": 20}, "how_steps_are_given": "Each functional's list is the reaction energy and the barrier (electronic, in eV), and log10 of the rate constant per second at 200, 300 and 400 °C. All are for the bare face, and count from reactants that lie apart, so crowding changes them. A rate is the constant times each reactant's coverage, and a landing's is for one site at its dose's pressure. The bonds and the prefactor are rev-vdW-DF2's, and the prefactor goes with the electronic barrier at 300 °C. The lists of fastest steps rank only scissions, chosen transfers and desorption, and not additions or most other reverse steps, which may be faster.", "cycle": {"simulation": "rev-vdW-DF2's at 100 °C", "outcome": "self-limited growth, off the film's composition, with solid C favoured", "its last cycle's balance for each Ni atom, to two figures, without traces but with side reactions, which an endless supply of gas can make huge": "Ni(dmap)2(g) + 2.6 Al(C2H5)3(g) → 0.2 Ni5Al3(s) + 2 Al(C2H5)2(dmap)(g) + 2 C2H4(g) + 1.8 C2H6(g) + 0.13 H2(g)", "route": "One closed route along that cycle's net flows, for one unit of Ni5Al3. Others run beside it, so its net reaction needn't be the balance.", "net": {"reaction": "5 Ni(dmap)2(g) + 13 Al(C2H5)3(g) → Ni5Al3(s) + 10 Al(C2H5)2(dmap)(g) + 19/2 C2H4(g) + 19/2 C2H6(g)", "electronic energy, and free energy at 200, 300 and 400 °C with each gas at 1 bar, in eV": {"rev-vdW-DF2": [-23.8, -29.62, -30.78, -31.9], "r²SCAN+rVV10": [-23.71, -29.53, -30.69, -31.81], "optB88-vdW": [-23.53, -29.35, -30.51, -31.63], "RPBE": [-23.1, -28.91, -30.07, -31.19]}, "agreement": "The functionals agree on the sign at 300 °C, where they differ by up to 0.71 eV, or 2% of its mean size.", "by_other_methods": {"about": "Enthalpy at 298 K, partly from measurement. The gases and the solid's free atoms are in each method, in Gaussians, with rev-vdW-DF2's vibrations. The atoms condense by their elements' measured enthalpies of sublimation (CRC Handbook, 2000), and a compound forms from its elements in rev-vdW-DF2. It has no spin–orbit coupling, whose lowering of a heavy atom would put deposition further downhill. No rate or simulation uses it. Against the tabulated enthalpies of 12 reductions of gaseous halides and oxides by H₂, the mean absolute error was 0.46 eV (20% of the mean size) in ωB97M-V, 0.55 (23%) in ωB97M(2) and 0.35 (15%) in CCSD(T). So ωB97M-V missed our pass mark (0.5 eV and 15%). On the 26 reactions by which the slabs' methods were checked, the mean absolute error was 0.72 eV (21% of the mean size) in ωB97M-V, 0.85 (25%) in ωB97M(2) and 0.32 (9.4%) in CCSD(T). On the 3 that burn ligands, the mean absolute error was 1.68 eV (2.7% of the mean size) in ωB97M-V, 1.68 (2.7%) in ωB97M(2) and 0.32 (2.1%) in CCSD(T) (on the 1 that gave a value). No scored case had Rh or Ir. The double hybrid ωB97M(2) can break down on Ni and Co complexes: it gives 4.0 eV for Ni(CO)4 → Ni + 4 CO, over twice CCSD(T)'s 1.9. No scored case had Co.", "enthalpy_at_25_°C_eV": {"CCSD(T)": -22.96, "ωB97M-V": -25.42, "ωB97M(2)": -20.75}}}, "doses": [{"dose": "Ni(dmap)2", "sum": "5 Ni(dmap)2(g) + 5 Ni* + 19 C2H5* → 10 Ni(dmap)* + 19/2 C2H4(g) + 19/2 C2H6(g)", "steps": [{"step": "Ni(dmap)2(g) → Ni(dmap)2*", "times": "5", "rev-vdW-DF2": [-5.39, 0.0, 3.7, 3.7, 3.6], "r²SCAN+rVV10": [-5.49, 0.0, 3.7, 3.7, 3.6], "optB88-vdW": [-5.6, 0.0, 3.7, 3.7, 3.6], "RPBE": [-3.44, 0.0, 3.7, 3.7, 3.6]}, {"step": "Ni(dmap)2* → Ni(dmap)* + dmap*", "times": "5", "rev-vdW-DF2": [-0.92, 0.33, 9.7, 10.3, 10.7], "r²SCAN+rVV10": [-0.83, 0.47, 8.2, 9.1, 9.7], "optB88-vdW": [-0.9, 0.3, 10.0, 10.6, 11.0], "RPBE": [-1.13, 0.45, 8.4, 9.3, 9.8], "log10_prefactor": 13.2}, {"step": "Ni* + dmap* → Ni(dmap)*", "times": "5", "rev-vdW-DF2": [-0.2, 0.61, 6.4, 7.5, 8.3], "r²SCAN+rVV10": [-0.34, 0.56, 6.9, 7.9, 8.6], "optB88-vdW": [-0.18, 0.62, 6.3, 7.4, 8.2], "RPBE": [-0.25, 0.69, 5.4, 6.7, 7.6], "log10_prefactor": 12.8}, {"step": "C2H5* → C2H4* + H*", "times": "19/2", "rev-vdW-DF2": [-0.2, 1.25, 0.9, 3.0, 4.5], "r²SCAN+rVV10": [-0.19, 1.35, -0.2, 2.1, 3.7], "optB88-vdW": [-0.26, 1.23, 1.1, 3.2, 4.6], "RPBE": [-0.14, 1.29, 0.4, 2.6, 4.2], "log10_prefactor": 14.0}, {"step": "C2H5* + H* → C2H6*", "times": "19/2", "rev-vdW-DF2": [0.45, 1.5, -3.0, -0.2, 1.7], "r²SCAN+rVV10": [0.51, 1.62, -4.2, -1.2, 0.9], "optB88-vdW": [0.51, 1.61, -4.1, -1.2, 0.9], "RPBE": [0.23, 1.48, -2.8, 0.0, 1.9], "log10_prefactor": 13.0}, {"step": "C2H4* → C2H4(g)", "times": "19/2", "rev-vdW-DF2": [1.66, 1.66, -0.6, 2.4, 4.4], "r²SCAN+rVV10": [1.77, 1.77, -1.8, 1.4, 3.6], "optB88-vdW": [1.71, 1.71, -1.1, 2.0, 4.1], "RPBE": [1.17, 1.17, 4.6, 6.7, 8.1], "log10_prefactor": 16.9}, {"step": "C2H6* → C2H6(g)", "times": "19/2", "rev-vdW-DF2": [0.22, 0.22, 11.6, 11.8, 12.0], "r²SCAN+rVV10": [0.22, 0.22, 11.6, 11.8, 11.9], "optB88-vdW": [0.27, 0.27, 11.1, 11.4, 11.6], "RPBE": [-0.09, 0.0, 13.0, 13.1, 13.1], "log10_prefactor": 13.8}]}, {"dose": "Al(C2H5)3", "sum": "13 Al(C2H5)3(g) + 10 Ni(dmap)* → Ni5Al3(s) + 10 Al(C2H5)2(dmap)(g) + 5 Ni* + 19 C2H5*", "steps": [{"step": "Al(C2H5)3(g) → Al(C2H5)2* + C2H5*", "times": "13", "note": "No minimum was found for Al(C2H5)3*, whose pieces stand for it.", "rev-vdW-DF2": [-2.13, 0.0, 4.9, 4.8, 4.8], "r²SCAN+rVV10": [-2.35, 0.0, 4.9, 4.8, 4.8], "optB88-vdW": [-2.16, 0.0, 4.9, 4.8, 4.8], "RPBE": [-1.03, 0.0, 4.9, 4.8, 4.8]}, {"step": "Ni(dmap)* → Ni* + dmap*", "times": "10", "rev-vdW-DF2": [0.2, 0.8, 4.0, 5.5, 6.5], "r²SCAN+rVV10": [0.34, 0.9, 3.0, 4.6, 5.8], "optB88-vdW": [0.18, 0.79, 4.1, 5.5, 6.6], "RPBE": [0.25, 0.94, 2.4, 4.2, 5.4], "log10_prefactor": 12.5}, {"step": "Al(C2H5)2* + dmap* → Al(C2H5)2(dmap)*", "times": "10", "rev-vdW-DF2": [0.16, 0.68, 6.1, 7.4, 8.3], "r²SCAN+rVV10": [0.23, 0.83, 4.5, 6.1, 7.2], "optB88-vdW": [0.08, 0.61, 6.9, 8.0, 8.8], "RPBE": [0.37, 0.7, 5.8, 7.2, 8.1], "log10_prefactor": 13.3}, {"step": "Al(C2H5)2(dmap)* → Al(C2H5)2(dmap)(g)", "times": "10", "rev-vdW-DF2": [1.96, 1.96, -1.7, 1.7, 4.2], "r²SCAN+rVV10": [2.06, 2.06, -2.8, 0.9, 3.5], "optB88-vdW": [2.06, 2.06, -2.9, 0.8, 3.4], "RPBE": [0.29, 0.29, 13.0, 13.1, 13.1], "log10_prefactor": 19.0}, {"step": "Al(C2H5)2* → Al(C2H5)* + C2H5*", "times": "3", "rev-vdW-DF2": [-0.64, 0.02, 12.1, 12.2, 12.2], "r²SCAN+rVV10": [-0.6, 0.07, 11.6, 11.7, 11.8], "optB88-vdW": [-0.69, 0.0, 12.3, 12.3, 12.3], "RPBE": [-0.8, 0.0, 12.4, 12.4, 12.4], "log10_prefactor": 12.3}, {"step": "Al(C2H5)* → Al* + C2H5*", "times": "3", "rev-vdW-DF2": [-0.3, 0.7, 5.5, 6.7, 7.6], "r²SCAN+rVV10": [-0.27, 0.79, 4.5, 6.0, 7.0], "optB88-vdW": [-0.3, 0.75, 5.0, 6.3, 7.3], "RPBE": [-0.11, 0.97, 2.7, 4.5, 5.7], "log10_prefactor": 12.9}, {"step": "Ni* → Ni(s)", "times": "5", "reaction_energy_eV": {"rev-vdW-DF2": 0.06, "r²SCAN+rVV10": -0.2, "optB88-vdW": 0.13, "RPBE": 0.2}}, {"step": "1/3 Ni(s) + Al* → 1/3 NiAl3(s)", "times": "3", "reaction_energy_eV": {"rev-vdW-DF2": -0.47, "r²SCAN+rVV10": -0.54, "optB88-vdW": -0.41, "RPBE": -0.43}}, {"step": "5/12 NiAl3(s) → 1/12 Ni5Al3(s) + Al*", "times": "12/5", "reaction_energy_eV": {"rev-vdW-DF2": 0.23, "r²SCAN+rVV10": 0.31, "optB88-vdW": 0.17, "RPBE": 0.19}}, {"step": "3/4 Ni(s) + Al* → 1/4 Ni3Al4(s)", "times": "16/3", "reaction_energy_eV": {"rev-vdW-DF2": -1.03, "r²SCAN+rVV10": -1.13, "optB88-vdW": -0.97, "RPBE": -0.96}}, {"step": "5/11 Ni3Al4(s) → 3/11 Ni5Al3(s) + Al*", "times": "44/15", "reaction_energy_eV": {"rev-vdW-DF2": 0.69, "r²SCAN+rVV10": 0.85, "optB88-vdW": 0.64, "RPBE": 0.64}}]}]}, "competing_reactions": {"fastest_steps_of_each_reactant_and_ligand": {"Ni(dmap)2*": [{"step": "Ni(dmap)2* → Ni(dmap)* + dmap*", "values": "as above"}, {"step": "Ni(dmap)2* → Ni(CH3N(CH3)CH2C(CH3)O)(dmap)* + H*", "rev-vdW-DF2": [0.22, 1.42, 0.5, 2.9, 4.5], "r²SCAN+rVV10": [0.25, 1.42, 0.6, 2.9, 4.6], "optB88-vdW": [0.17, 1.41, 0.7, 3.0, 4.6], "RPBE": [0.52, 1.49, -0.2, 2.3, 4.0], "log10_prefactor": 15.4}, {"step": "Ni(dmap)2* + H* → Ni(dmap)* + Hdmap*", "rev-vdW-DF2": [0.8, 1.86, -5.8, -2.4, 0.0], "r²SCAN+rVV10": [0.94, 2.07, -8.0, -4.2, -1.6], "optB88-vdW": [0.95, 1.97, -6.9, -3.4, -0.8], "RPBE": [0.49, 1.87, -6.0, -2.6, -0.2], "log10_prefactor": 13.9}, {"step": "Ni(dmap)2* → Ni(dmap)2(g)", "rev-vdW-DF2": [5.39, 5.39, -37.8, -28.0, -21.1], "r²SCAN+rVV10": [5.49, 5.49, -38.9, -28.9, -21.8], "optB88-vdW": [5.6, 5.6, -40.1, -29.8, -22.6], "RPBE": [3.44, 3.44, -17.0, -10.8, -6.4], "log10_prefactor": 19.4}], "dmap*": [{"step": "dmap* → CH3CHCH2N(CH3)CH3* + O*", "rev-vdW-DF2": [-1.6, 1.25, 1.2, 3.4, 4.9], "r²SCAN+rVV10": [-1.72, 1.27, 1.0, 3.2, 4.8], "optB88-vdW": [-1.67, 1.22, 1.6, 3.7, 5.2], "RPBE": [-1.5, 1.42, -0.6, 1.9, 3.7], "log10_prefactor": 14.4}, {"step": "dmap* → CH3N(CH3)CH2C(CH3)O* + H*", "rev-vdW-DF2": [-0.05, -1.5, 1.1, 3.0], "r²SCAN+rVV10": [-0.04, 1.66, -2.4, 0.4, 2.3], "optB88-vdW": [-0.12, -1.7, 1.0, 2.9], "RPBE": [0.05, 1.6, -1.8, 0.9, 2.8], "log10_prefactor": 15.0}], "C2H5*": [{"step": "C2H5* → C2H4* + H*", "values": "as above"}, {"step": "C2H5* → CH3CH* + H*", "rev-vdW-DF2": [0.01, 1.47, -1.6, 0.9, 2.6], "r²SCAN+rVV10": [0.05, -2.6, 0.0, 1.9], "optB88-vdW": [-0.04, 1.52, -2.1, 0.5, 2.3], "RPBE": [0.02, 1.52, -2.1, 0.5, 2.3], "log10_prefactor": 13.8}, {"step": "C2H5* → CH2* + CH3*", "rev-vdW-DF2": [-0.41, 1.93, -6.6, -3.1, -0.6], "r²SCAN+rVV10": [-0.44, 2.04, -7.7, -4.0, -1.4], "optB88-vdW": [-0.47, 1.93, -6.5, -3.1, -0.6], "RPBE": [-0.45, 1.94, -6.7, -3.2, -0.7], "log10_prefactor": 13.9}]}, "the_precursor_alone": {"about": "One dose and purge of the precursor on the clean face at 400 °C, in rev-vdW-DF2's simulation.", "gases_given_off_less_taken_up_per_nm2": {"CH3N(CH3)CH2C(CH3)O(g)": 8100, "H2(g)": 4100, "Ni(dmap)2(g)": -4100, "CH3CHCHN(CH3)CH3(g)": 9.1, "CH3NCH2(g)": 2.1, "CH3CHCH2(g)": 1.9, "Hdmap(g)": 0.79}, "left_on_each_nm2": {"Ni*": 12, "O*": 11, "CH2CC*": 0.2, "CH3NCH*": 0.18, "CH*": 0.1, "CHCHCH*": 0.098}, "one_of_its_routes": "Ni(dmap)2(g) → Ni(s) + 2 CH3N(CH3)CH2C(CH3)O(g) + H2(g)", "steps": [{"step": "Ni(dmap)2(g) → Ni(dmap)2*", "values": "as above"}, {"step": "Ni(dmap)2* → Ni(dmap)* + dmap*", "values": "as above"}, {"step": "Ni(dmap)* → Ni(CH3N(CH3)CH2C(CH3)O)* + H*", "times": "2", "rev-vdW-DF2": [0.43, 1.5, -0.5, 1.9, 3.7], "r²SCAN+rVV10": [0.46, 1.49, -0.5, 1.9, 3.7], "optB88-vdW": [0.37, 1.47, -0.3, 2.1, 3.8], "RPBE": [0.55, -1.5, 1.1, 3.0], "log10_prefactor": 15.1}, {"step": "Ni(CH3N(CH3)CH2C(CH3)O)* → Ni* + CH3N(CH3)CH2C(CH3)O*", "times": "2", "rev-vdW-DF2": [-0.29, 3.9, 5.3, 6.3], "r²SCAN+rVV10": [-0.16, 0.85, 3.1, 4.7, 5.8], "optB88-vdW": [-0.31, 0.81, 3.6, 5.0, 6.1], "RPBE": [-0.24, 0.99, 1.7, 3.5, 4.7], "log10_prefactor": 12.2}, {"step": "Ni* + dmap* → Ni(dmap)*", "values": "as above"}, {"step": "CH3N(CH3)CH2C(CH3)O* → CH3N(CH3)CH2C(CH3)O(g)", "times": "2", "rev-vdW-DF2": [3.17, 3.17, -12.5, -6.8, -2.8], "r²SCAN+rVV10": [3.34, 3.34, -14.4, -8.3, -4.1], "optB88-vdW": [3.31, 3.31, -14.0, -8.0, -3.8], "RPBE": [1.73, 1.73, 2.8, 5.8, 7.9], "log10_prefactor": 21.1}, {"step": "2 H* → H2*", "rev-vdW-DF2": [0.8, 1.05, 2.4, 4.2, 5.6], "r²SCAN+rVV10": [0.92, 1.19, 0.9, 3.0, 4.5], "optB88-vdW": [0.87, 1.13, 1.5, 3.5, 5.0], "RPBE": [0.73, 1.05, 2.3, 4.2, 5.6], "log10_prefactor": 13.4}, {"step": "H2* → H2(g)", "rev-vdW-DF2": [0.05, 0.05, 11.5, 11.4, 11.3], "r²SCAN+rVV10": [0.05, 0.05, 11.5, 11.4, 11.3], "optB88-vdW": [0.06, 0.06, 11.3, 11.3, 11.2], "RPBE": [-0.01, 0.0, 12.1, 11.9, 11.8], "log10_prefactor": 11.8}, {"step": "Ni* → Ni(s)", "values": "as above"}]}, "by_thermodynamics": {"about": "Each reactant's most favourable overall reaction by itself or with the film, whatever its rate, among the calculated solids and this network's gases, by rev-vdW-DF2's free energy at 300 °C.", "Ni(dmap)2": {"reaction": "13/3 Ni2Al3(s) + Ni(dmap)2(g) → 2/3 Al2O3(s) + 29/3 NiAl(s) + 2 AlN(s) + 4 C(s) + 6 CH4(g)", "electronic energy, and free energy at 200, 300 and 400 °C with each gas at 1 bar, in eV": {"rev-vdW-DF2": [-15.43, -19.27, -19.95, -20.61], "r²SCAN+rVV10": [-16.45, -20.3, -20.97, -21.64], "optB88-vdW": [-15.83, -19.67, -20.35, -21.01], "RPBE": [-14.55, -18.4, -19.07, -19.74]}, "agreement": "The functionals agree on the sign at 300 °C, where they differ by up to 1.90 eV, or 9% of its mean size."}, "Al(C2H5)3": {"reaction": "Al(C2H5)3(g) → 1/4 Al4C3(s) + 3/2 C(s) + 15/4 CH4(g)", "electronic energy, and free energy at 200, 300 and 400 °C with each gas at 1 bar, in eV": {"rev-vdW-DF2": [-2.5, -4.0, -4.27, -4.53], "r²SCAN+rVV10": [-2.67, -4.17, -4.44, -4.7], "optB88-vdW": [-2.47, -3.97, -4.24, -4.5], "RPBE": [-2.22, -3.72, -3.99, -4.25]}, "agreement": "The functionals agree on the sign at 300 °C, where they differ by up to 0.45 eV, or 11% of its mean size."}}, "decomposition_in_the_gas": {"method": "Single points in Gaussian bases in our DFT code, on PBE0-D3(BJ) structures, for the single steps that a search with the learned potential OrbMol-v2 found likeliest. Saddles have transition-state theory's rates, and bonds that break without one a ceiling, from rejoining at every collision. The rates are for 10 Pa of the vapour in 100 Pa of N2, and are forward ones alone, so less is lost where the products rejoin. Surfaces, chains and routes of several steps aren't counted, and can be far faster. Against 5 measured rates of silanes' and aluminium alkyls' eliminations at high pressure, the rates were off by a mean factor of 18.1 in ωB97M-V, 19.8 in PBE0-D3(BJ) and 86.0 in r²SCAN-D4. As free-energy barriers, in ωB97M-V, 8 differences between them of over 0.2 eV (0.68 on average) were 29% off, and 100% had the right sign. So ωB97M-V missed our pass mark (tenfold, with differences under 50% off and 85% right in sign). No transition metal's rate was checked, nor the slowing at low pressure. These rates aren't in the simulation.", "Ni(dmap)2": {"fastest_at_400_°C": "Ni(dmap)2 → NiH(dmap) + CH3N(CH3)CH2C(CH3)O", "doubts": ["Some of these results are doubtful; see the notes after them."], "log10 of the calculated channels' forward rate per second at 200, 300 and 400 °C": {"ωB97M-V": [-4.7, -1.4, 0.9], "PBE0-D3(BJ)": [-3.3, -0.3, 1.9], "r²SCAN-D4": [-3.3, 0.2, 2.5], "ωB97M(2)": [-8.7, -3.2, 0.1], "CCSD(T)": [-6.8, -1.6, 0.8]}, "notes_on_the_results": {"doubts": ["The total lacks Ni(dmap)2 → Ni(dmap)(CH3) + CH3N(CH3)CH2CHO, which has no rate but may be faster.", "The fastest channel, Ni(dmap)2 → NiH(dmap) + CH3N(CH3)CH2C(CH3)O, needs a change of spin, so its real rate may be lower by many powers of ten.", "ωB97M-V's energy of Ni(dmap)2 → NiH(dmap) + CH3N(CH3)CH2C(CH3)O is 44 kJ/mol below CCSD(T)'s 293 (both electronic), so the main value is unsure.", "The energy of Ni(dmap)2 → NiH(dmap) + CH3N(CH3)CH2C(CH3)O by ωB97M(2) lies 49 kJ/mol outside the other functionals' 243 to 262 (all electronic). Either side may be wrong."]}}, "Al(C2H5)3": {"fastest_at_400_°C": "Al(C2H5)3 → AlH(C2H5)2 + C2H4", "log10 of the calculated channels' forward rate per second at 200, 300 and 400 °C": {"ωB97M-V": [-1.5, 1.0, 2.8], "PBE0-D3(BJ)": [-0.8, 1.6, 3.3], "r²SCAN-D4": [0.5, 2.6, 4.2], "ωB97M(2)": [-2.0, 0.6, 2.4], "CCSD(T)": [-1.8, 0.8, 2.6]}}}}, "simulated_growth": {"about": "Simulated every 25 °C. Growth is the metal's atoms a nm² in the last cycle, and counts from 0.15. It's unlimited, as in chemical vapour deposition, if it's over 30 or if a dose of the precursor by itself still deposits over a quarter as much after 200 to 1,900 s of it, on the shared steps, which lack any traps or routes that this cycle's add. That deposit may then still be changing, by tenfold or more. What one reactant deposits otherwise is named at about that share, and etching is a net loss of the metal. Such rates assume an endless supply of gas. Self-limited growth needn't be saturated, since the cycle may clear the residues that stop a reactant by itself. A window is where growth is self-limited, the metal's share of the deposit is within 9 at.% of the film's, the precursor doesn't go on depositing with its residues, and no foreign solid is named. One is named only if it's favoured at the end of every dose (in unlimited growth, of the precursor's), among the elements and the incomplete set of compounds, nearly all binary, that were calculated. The face also has to hold over one atom a nm² of each of its foreign elements, even if only in whole ligands, so a solid may be favoured within a window too. Of several, the one that gains most for each of its atoms is named, though another may be more stable. Where the cycles swing, and no solid passes that test in all of them, one that passes it in over half of them is named. All four functionals put every checked deposition from a halide, a carbonyl or RuO4 too far uphill, by about half of its enthalpy's mean size, so a lack of growth, or etching, may be false even where they agree.", "doubt": "Any metal from the precursor by itself grows at this compound face's rates, though it would soon cover the face, so such growth may be false. As the precursor lands, a ligand already lets go of much of its hold on the metal, so its binding includes that, and its first barriers aren't those of the whole molecule. Whether a search finds such a form is partly chance, and can make similar precursors' binding differ by over 2 eV. The precursor's carbon has no sink in the model's main runs, so any that stays shuts the face, and limits the growth by assumption. A lack of deposition by the precursor alone, or a window's upper end, is therefore no sign that it's stable. In the other limit, if its carbon can also become graphite with no barrier, which may be too easy, the precursor alone first goes on depositing at 225 °C in rev-vdW-DF2. Only bare C atoms and chains become graphite, so any other fragments can jam the face, and delay that by over 100 K. At 125 °C in RPBE, where no growth is given, Ni starts to deposit within 200 more cycles, though perhaps not as the pure film. A functional was run so long at one temperature at most, so growth may start late at others too. In rev-vdW-DF2 at 150 to 200 and 400 °C a dose converts or removes nearly all of the main solid in the one layer within reach, so with a deeper reach it might go on. Near or below the simulated amounts of O*, DFT's layers rebuild the face or react, so their saturation is unsure, and a real face may go on reacting.", "rev-vdW-DF2": {"outcomes": {"50 °C": "no growth of Ni2Al3, with solid Al2O3 favoured", "75 to 100 °C": "self-limited growth, off the film's composition, with solid C favoured", "125 °C": "growth, off the film's composition, with solid C favoured; the co-reactant by itself, from the clean face, goes on depositing its own metal", "150 to 200 °C": "growth, with solid C favoured; a dose converts or removes nearly all of the main solid within reach, so the amounts may depend on that assumed depth; the co-reactant by itself, from the clean face, goes on depositing its own metal", "225 to 250 °C": "growth, off the film's composition, with solid C favoured; the co-reactant by itself, from the clean face, goes on depositing its own metal", "275 °C": "unlimited growth, off the film's composition, with solid C favoured; the co-reactant by itself, from the clean face, goes on depositing its own metal; the precursor by itself deposits more if its residues can form Ni3C (which is unstable to its elements at 300 °C, and so stands for an impure film)", "300 to 375 °C": "growth, off the film's composition, with solid C favoured; the co-reactant by itself, from the clean face, goes on depositing its own metal", "400 °C": "growth, off the film's composition, with solid Al2O3 favoured; a dose converts or removes nearly all of the main solid within reach, so the amounts may depend on that assumed depth; the co-reactant by itself, from the clean face, goes on depositing its own metal", "425 to 450 °C": "growth, with solid C favoured; the co-reactant by itself, from the clean face, goes on depositing its own metal", "475 °C": "unlimited growth, with solid C favoured; the co-reactant by itself, from the clean face, goes on depositing its own metal", "500 °C": "growth, with solid C favoured; a dose converts or removes nearly all of the main solid within reach, so the amounts may depend on that assumed depth; the co-reactant by itself, from the clean face, goes on depositing its own metal", "525 °C": "growth, with solid C favoured; the co-reactant by itself, from the clean face, goes on depositing its own metal", "550 °C": "growth, with solid Al2O3 favoured; the co-reactant by itself, from the clean face, goes on depositing its own metal", "575 to 650 °C": "growth, off the film's composition, with solid Al2O3 favoured; the co-reactant by itself, from the clean face, goes on depositing its own metal"}, "°C": [100, 150, 200, 250, 300, 350, 400], "Ni in a cycle": [0.57, 3.3, 1.4, 2.2, 1.0, 2.3, 2.7], "Al in a cycle": [0.34, 4.8, 2.0, 2.2, 0.6, 1.5, 2.6], "Ni from the precursor alone, with no sink for its carbon": [0, 0.018, 0.011, 0.32, 0.053, 0.023, 0.068], "the same if its residues can form solids": [0, 0.018, 0.011, 0.3, 0.038, 0.023, 0.1], "Ni from the precursor alone, if its residues can form solids, and its carbon graphite, with no barrier": [0, 0.018, 0.023, 1.5, 0.17, 0.023, 0.1], "atoms from Al(C2H5)3 alone, in one dose after a long exposure of the clean face": [0.1, 4.1, 3.5, 53, 140, 1300, 6500], "still_changing_in_the_last_cycle": "75, 250 to 375, 425 to 500 and 575 °C", "where_the_layer_swings_from_cycle_to_cycle_so_that_the_last_ones'_mean_is_given": "200 and 600 to 650 °C", "C left in broken ligands by its first dose": [0, 0, 3.8, 10, 10, 8.0, 1.5], "at_50_°C_where_the_cycles_give_no_growth": {"left_on_each_nm2": {"dmap*": 3.9, "Al(dmap)*": 2.5, "Ni*": 0.6, "Ni(dmap)*": 0.17}, "most_limiting_step": "None was confirmed. Making Al(C2H5)3(g) → Al(C2H5)2* + C2H5* ten times faster both ways raises the growth a few cycles later from 0.0014 to 0.018, the most of 8 tried that pile up no residue, but that gain fades. Over the last 20 of 200 more cycles the mean growth is 0.00017 with that haste, and 0.0015 without. No other step was followed so long."}}, "r²SCAN+rVV10": {"outcomes": {"50 to 75 °C": "no growth of Ni2Al3, with solid Al2O3 favoured", "100 °C": "no growth of Ni2Al3, with solid C favoured", "125 to 150 °C": "self-limited growth, off the film's composition, with solid C favoured", "175 °C": "growth, off the film's composition, with solid C favoured; a dose converts or removes nearly all of the main solid within reach, so the amounts may depend on that assumed depth; the co-reactant by itself, from the clean face, goes on depositing its own metal", "200 °C": "self-limited growth, with solid Al2O3 favoured; a dose converts or removes nearly all of the main solid within reach, so the amounts may depend on that assumed depth", "225 °C": "growth, with solid C favoured; a dose converts or removes nearly all of the main solid within reach, so the amounts may depend on that assumed depth; the co-reactant by itself, from the clean face, goes on depositing its own metal", "250 to 325 °C": "growth, off the film's composition, with solid C favoured; the co-reactant by itself, from the clean face, goes on depositing its own metal", "350 °C": "growth, off the film's composition, with solid C favoured; a dose converts or removes nearly all of the main solid within reach, so the amounts may depend on that assumed depth; the co-reactant by itself, from the clean face, goes on depositing its own metal", "375 °C": "growth, off the film's composition, with solid Al2O3 favoured; a dose converts or removes nearly all of the main solid within reach, so the amounts may depend on that assumed depth; the co-reactant by itself, from the clean face, goes on depositing its own metal", "400 °C": "growth, off the film's composition, with solid C favoured; the co-reactant by itself, from the clean face, goes on depositing its own metal", "425 to 500 °C": "growth, with solid C favoured; the co-reactant by itself, from the clean face, goes on depositing its own metal", "525 °C": "growth, with solid C favoured; a dose converts or removes nearly all of the main solid within reach, so the amounts may depend on that assumed depth; the co-reactant by itself, from the clean face, goes on depositing its own metal", "550 to 575 °C": "growth, with solid C favoured; the co-reactant by itself, from the clean face, goes on depositing its own metal", "600 to 650 °C": "growth, off the film's composition, with solid Al2O3 favoured; the co-reactant by itself, from the clean face, goes on depositing its own metal"}, "°C": [100, 150, 200, 250, 300, 350, 400], "Ni in a cycle": [0.036, 1.3, 1.8, 0.75, 0.5, 1.2, 0.42], "Al in a cycle": [0, 0.62, 2.6, 0.3, 0.2, 0.69, 0.43], "Ni from the precursor alone, with no sink for its carbon": [-0.012, 0.017, 0.028, 0.086, 0.0091, 0.0094, 0.017], "Ni from the precursor alone, if its residues can form solids, and its carbon graphite, with no barrier": [-0.012, 0.017, 0.028, 0.17, 0.014, 0.0094, 0.02], "atoms from Al(C2H5)3 alone, in one dose after a long exposure of the clean face": [0, 0.26, 0.11, 1.6, 1.8, 18, 100], "still_changing_in_the_last_cycle": "100, 175, 250 to 350, 400, 475 to 500 and 625 °C", "earlier_cycles_that_did_grow_where_the_last_doesn't,_if_ten_or_more": {"100 °C": 14}, "where_the_layer_swings_from_cycle_to_cycle_so_that_the_last_ones'_mean_is_given": "225, 525 to 600 and 650 °C", "C left in broken ligands by its first dose": [0, 0, 3.6, 10, 9.4, 5.2, 0.21], "at_100_°C_where_the_cycles_give_no_growth": {"left_on_each_nm2": {"C2H5*": 5.5, "Ni*": 4.3, "Al(C2H5)2(dmap)*": 1.3, "H*": 0.13}, "most_limiting_step": "C2H5* → C2H4* + H*, in the dose and purge of Al(C2H5)3. Its barrier on the bare face is 1.35 eV. Made ten times faster both ways, it raises the growth a few cycles later from 0.05 to 0.27, the most of 7 tried that pile up no residue. Over the last 20 of 200 more cycles the mean growth is 0.27 with that haste, and 0.075 without."}}, "optB88-vdW": {"outcomes": {"50 °C": "no growth of Ni2Al3", "75 °C": "no growth of Ni2Al3, with solid Al2O3 favoured", "100 °C": "self-limited growth, off the film's composition, with solid Al2O3 favoured", "125 °C": "growth, off the film's composition, with solid Al2O3 favoured; the co-reactant by itself, from the clean face, goes on depositing its own metal", "150 °C": "growth, off the film's composition, with solid C favoured; a dose converts or removes nearly all of the main solid within reach, so the amounts may depend on that assumed depth; the co-reactant by itself, from the clean face, goes on depositing its own metal", "175 °C": "growth, with solid C favoured; a dose converts or removes nearly all of the main solid within reach, so the amounts may depend on that assumed depth; the co-reactant by itself, from the clean face, goes on depositing its own metal", "200 °C": "growth, with solid C favoured; the co-reactant by itself, from the clean face, goes on depositing its own metal", "225 °C": "growth, off the film's composition, with solid C favoured; the co-reactant by itself, from the clean face, goes on depositing its own metal", "250 °C": "growth, off the film's composition, with solid C favoured; a dose converts or removes nearly all of the main solid within reach, so the amounts may depend on that assumed depth; the co-reactant by itself, from the clean face, goes on depositing its own metal", "275 to 325 °C": "growth, off the film's composition, with solid C favoured; the co-reactant by itself, from the clean face, goes on depositing its own metal", "350 °C": "growth, off the film's composition, with solid C favoured; a dose converts or removes nearly all of the main solid within reach, so the amounts may depend on that assumed depth; the co-reactant by itself, from the clean face, goes on depositing its own metal", "375 °C": "growth, off the film's composition, with solid Al2O3 favoured; the co-reactant by itself, from the clean face, goes on depositing its own metal", "400 °C": "growth, off the film's composition, with solid Al2O3 favoured; a dose converts or removes nearly all of the main solid within reach, so the amounts may depend on that assumed depth; the co-reactant by itself, from the clean face, goes on depositing its own metal", "425 °C": "growth, off the film's composition, with solid C favoured; the co-reactant by itself, from the clean face, goes on depositing its own metal", "450 °C": "growth, with solid C favoured; the co-reactant by itself, from the clean face, goes on depositing its own metal", "475 °C": "unlimited growth, with solid C favoured; a dose converts or removes nearly all of the main solid within reach, so the amounts may depend on that assumed depth; the co-reactant by itself, from the clean face, goes on depositing its own metal", "500 °C": "growth, with solid C favoured; a dose converts or removes nearly all of the main solid within reach, so the amounts may depend on that assumed depth; the co-reactant by itself, from the clean face, goes on depositing its own metal", "525 °C": "growth, with solid C favoured; the co-reactant by itself, from the clean face, goes on depositing its own metal", "550 to 575 °C": "growth, with solid Al2O3 favoured; the co-reactant by itself, from the clean face, goes on depositing its own metal", "600 to 650 °C": "growth, off the film's composition, with solid Al2O3 favoured; the co-reactant by itself, from the clean face, goes on depositing its own metal"}, "°C": [100, 150, 200, 250, 300, 350, 400], "Ni in a cycle": [0.6, 1.8, 1.6, 1.4, 2.8, 2.0, 1.8], "Al in a cycle": [0.36, 1.7, 2.3, 1.4, 1.8, 1.0, 1.5], "Ni from the precursor alone, with no sink for its carbon": [0, 0.061, 0.0075, 0.12, 0.025, 0.024, 0.13], "the same if its residues can form solids": [0, 0.061, 0.0075, 0.11, 0.029, 0.024, 0.19], "Ni from the precursor alone, if its residues can form solids, and its carbon graphite, with no barrier": [0, 0.061, 0.023, 0.79, 0.03, 0.024, 0.19], "atoms from Al(C2H5)3 alone, in one dose after a long exposure of the clean face": [0.082, 3.7, 6.3, 80, 180, 1200, 5200], "still_changing_in_the_last_cycle": "50, 200 to 350 and 475 to 525 °C", "where_the_layer_swings_from_cycle_to_cycle_so_that_the_last_ones'_mean_is_given": "600 to 650 °C", "C left in broken ligands by its first dose": [0, 0, 6.9, 11, 9.9, 5.0, 0.76], "at_75_°C_where_the_cycles_give_no_growth": {"left_on_each_nm2": {"dmap*": 4.2, "Al(dmap)*": 2.6, "Ni*": 1.9}, "most_limiting_step": "dmap* → CH3N(CH3)CH2C(CH3)O* + H*, in the dose and purge of Al(C2H5)3. Made ten times faster both ways, it raises the growth a few cycles later from 9.4e-05 to 0.00058, the most of 5 tried that pile up no residue. Over the last 20 of 200 more cycles the mean growth is 0.00061 with that haste, and 9.5e-05 without."}}, "RPBE": {"outcomes": {"50 to 100 °C": "no growth of Ni2Al3, with solid Al2O3 favoured", "125 °C": "no growth of Ni2Al3, with solid Al2O3 favoured; the co-reactant by itself, from the clean face, goes on depositing its own metal", "150 °C": "growth, off the film's composition, with solid C favoured; the co-reactant by itself, from the clean face, goes on depositing its own metal", "175 to 200 °C": "growth, with solid Al2O3 favoured; a dose converts or removes nearly all of the main solid within reach, so the amounts may depend on that assumed depth; the co-reactant by itself, from the clean face, goes on depositing its own metal", "225 to 275 °C": "unlimited growth, with solid C favoured; the co-reactant by itself, from the clean face, goes on depositing its own metal", "300 °C": "unlimited growth, with solid C favoured", "325 to 350 °C": "unlimited growth, with solid C favoured; the co-reactant by itself, from the clean face, goes on depositing its own metal", "375 °C": "unlimited growth, off the film's composition, with solid C favoured; the co-reactant by itself, from the clean face, goes on depositing its own metal", "400 to 525 °C": "unlimited growth, with solid C favoured; the co-reactant by itself, from the clean face, goes on depositing its own metal", "550 °C": "unlimited growth, off the film's composition, with solid C favoured; the co-reactant by itself, from the clean face, goes on depositing its own metal", "575 °C": "unlimited growth, off the film's composition; a dose converts or removes nearly all of the main solid within reach, so the amounts may depend on that assumed depth", "600 to 625 °C": "unlimited growth, off the film's composition; the co-reactant by itself, from the clean face, goes on depositing its own metal", "650 °C": "unlimited growth, off the film's composition"}, "°C": [100, 150, 200, 250, 300, 350, 400], "Ni in a cycle": [0, 1.2, 2.0, 2.3, 8.4, 2.4, 6.3], "Al in a cycle": [0, 1.1, 2.8, 2.7, 12, 2.5, 7.8], "Ni from the precursor alone, with no sink for its carbon": [0, 0, 0.21, 1.9, 16, 160, 1100], "Ni from the precursor alone, if its residues can form solids, and its carbon graphite, with no barrier": [0, 0, 0.21, 2.0, 17, 170, 1200], "atoms from Al(C2H5)3 alone, in one dose after a long exposure of the clean face": [0, 1.1, 2.8, 27, 1.9, 4.5, 14], "still_changing_in_the_last_cycle": "375 to 400, 475 to 500, 575 and 650 °C", "where_the_layer_swings_from_cycle_to_cycle_so_that_the_last_ones'_mean_is_given": "425 to 450 °C", "C left in broken ligands by its first dose": [0, 0, 0.014, 0.62, 0.056, 0.012, 0.0064], "at_125_°C_where_the_cycles_give_no_growth": {"left_on_each_nm2": {"Al(dmap)*": 2.5, "Ni(dmap)*": 2.4, "O*": 0.092}, "Ni in a cycle, as the mean of the last 20 of 200 more": 0.51, "most_limiting_step": "None was confirmed. Making dmap* → CH3N(CH3)CH2C(CH3)O* + H* ten times faster both ways raises the growth a few cycles later from 0.0011 to 1.9, the most of 10 tried that pile up no residue, but that gain fades. Over the last 20 of 200 more cycles the mean growth is 0.51 with that haste, and 0.51 without. No other step was followed so long."}}, "rev-vdW-DF2, if every adsorbate crowds every other": {"50 to 175 °C": "no growth of Ni2Al3, with solid Al2O3 favoured", "200 °C": "no growth of Ni2Al3, with solid AlN favoured; the co-reactant by itself, from the clean face, goes on depositing its own metal", "225 to 650 °C": "no growth of Ni2Al3, with solid Al2O3 favoured; the co-reactant by itself, from the clean face, goes on depositing its own metal"}}, "one_simulated_cycle": {"about": "Cycle 100 of rev-vdW-DF2's simulation at 100 °C, on each nm². Only the largest amounts are given.", "doses": [{"dose": "Ni(dmap)2", "gases_given_off_less_taken_up": {"C2H6(g)": 0.98, "C2H4(g)": 0.58, "Ni(dmap)2(g)": -0.57}, "left_after_its_purge": {"Ni*": 4.2, "C2H5*": 3.1, "Al(C2H5)2(dmap)*": 1.1, "Ni(dmap)*": 1.1, "H*": 0.2}, "change_in_solids": {"Ni5Al3(s)": -0.038, "NiAl(s)": 0.02}}, {"dose": "Al(C2H5)3", "gases_given_off_less_taken_up": {"Al(C2H5)3(g)": -1.5, "Al(C2H5)2(dmap)(g)": 1.1, "C2H4(g)": 0.59, "H2(g)": 0.071, "C2H6(g)": 0.041}, "left_after_its_purge": {"C2H5*": 5.0, "Ni*": 4.4, "Al(C2H5)2(dmap)*": 0.93, "H*": 0.61, "Al(C2H5)(dmap)*": 0.064}, "change_in_solids": {"Ni5Al3(s)": 0.15}}]}, "simulated_window_up_to_400_°C": {"rev-vdW-DF2": "none", "r²SCAN+rVV10": "none", "optB88-vdW": "none", "RPBE": "none", "agreement": "No functional has one.", "rev-vdW-DF2, if every adsorbate crowds every other": "none", "self-limited growth, without the window's other conditions": {"rev-vdW-DF2": "75 to 100 °C", "r²SCAN+rVV10": "125 to 150 and 200 °C", "optB88-vdW": "100 °C", "RPBE": "none"}}}